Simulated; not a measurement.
{"formula": "CaLa2Se4", "space_group": "I-42d", "property": "surface energy and band edges", "of": {"face": "(1 0 0)", "termination": "half a plane of Ca, with 2 Se at 0.66 Å beneath it as cut"}, "method": {"name": "r²SCAN+rVV10 on a slab, with HSE06 for the band edges that are marked so", "program": "dft", "known_error": "In our tests on ten faces, ionisation energies were on average 0.4 eV off in HSE06 and 0.8 in r²SCAN, and up to 1.1 and 1.7 too low (MgO), and seven faces' affinities 0.3 and 0.4 eV off on average, and up to 0.9 and 1.2; the surface energy is untested."}, "notes": ["The cut leaves half of one plane on each side, and a face that ends in a whole plane can have very different values.", "The cut breaks 9.8 Ca–Se (2.99 to 3.25 Å) and 9.8 La–Se (3.01 to 3.26 Å) bonds per nm², for the two new faces together.", "The slab is bare and stoichiometric. A learned potential (PET-OMat) chose its cut and starting positions, from which r²SCAN+rVV10 relaxed it, with its middle held. A reconstruction may have been missed.", "The remaining notes are on the crystal's structure and ground state.", "The gap in r²SCAN+rVV10 is typically 20 to 30% too narrow, by our tests."], "values": {"surface_energy_J_per_m2": 0.81, "ionisation_energy_eV": 4.72, "electron_affinity_eV": 2.56, "ionisation_energy_hse06_eV": 4.94, "electron_affinity_hse06_eV": 2.37, "gap_at_face_eV": 2.15, "tensile_surface_stress_averaged_over_directions_N_per_m": 0.7, "outer_atoms_move_out_from_slab_middle_A": {"Ca": -0.36}}, "structure": {"cell": {"a": 8.986, "c": 9.066}, "sites": [["Ca", "4a", 0, 0, 0], ["La", "8d", 0.3713, 0.25, 0.125], ["Se", "16e", 0.073, 0.18, 0.3025]], "relaxed_in": "r²SCAN+rVV10", "starting_structure": "a calculated one, made by putting other elements into a structure from the Materials Project or the Crystallography Open Database and relaxing it with the learned potential PET-OMat", "slab": {"atoms": 70, "thickness_A": 22.5, "surface_cell": {"a": 8.99, "b": 9.07, "gamma": 90.0}}}, "ground_state": {"method": "r²SCAN+rVV10", "program": "dft", "energy_above_hull_meV_per_atom": 6, "magnetic_order": "none"}, "notes_on_the_results": {"notes": ["Another cut of this face gives 0.75 J/m², as the mean of its two sides."]}, "run_times": {"this_property": ["The learned potential PET-OMat, first guess at the structure, which DFT may not use (14 atoms): 9 s on 4 vCPUs (Intel Xeon).", "The learned potential PET-OMat, screening and relaxations of candidate slabs, 4 runs (at most 128 atoms): from 47 s (1 face) to 3.8 min (12 faces) on 16 vCPUs (Intel Xeon), summing to 6.7 min.", "r²SCAN+rVV10 single point, 33 runs: from 12 s (42 atoms, 4 k-points, cell with vacuum) to 10 min (84 atoms, 28 k-points, cell with vacuum) on 16 vCPUs, summing to 55 min.", "r²SCAN+rVV10 single point, 4 runs (14 atoms): from 22 s (54 k-points) to 48 s (42 k-points) on 4 vCPUs (Intel Xeon), summing to 2.1 min.", "r²SCAN+rVV10 single point (140 atoms, 28 k-points, cell with vacuum): 19 min on 32 vCPUs (Intel Xeon).", "r²SCAN+rVV10 relaxation in a fixed cell, 10 runs (cell with vacuum): from 27 s (42 atoms, 4 k-points, 5 steps) to 2.2 min (140 atoms, 2 k-points, 6 steps) on 16 vCPUs, summing to 10 min.", "r²SCAN+rVV10 single point with band energies, 5 runs (cell with vacuum): from 2.2 min (70 atoms, 9 k-points, bands at 14 k-points) to 13 min (140 atoms, 6 k-points, bands at 17 k-points) on 16 vCPUs (AMD EPYC), summing to 25 min.", "r²SCAN+rVV10 single point with band energies (14 atoms, 3×3×3 k-mesh, bands at 1 k-point): 18 s on 4 vCPUs (Intel Xeon).", "HSE06 single point with band energies (14 atoms, 3×3×3 k-mesh, bands at 1 k-point): 22 s on 16 vCPUs (Intel Xeon).", "HSE06 single point, 5 runs (cell with vacuum): from 86 s (42 atoms, 4 k-points) to 5.0 min (84 atoms, 2 k-points) on 16 vCPUs (AMD EPYC), summing to 12 min.", "Together these used 39 vCPU-hours.", "These runs were for 9 cuts of its faces together."]}}